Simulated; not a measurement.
{"formula": "Sc3Sb2O2", "space_group": "C2/m", "property": "Bader charges", "method": {"name": "r²SCAN, with Bader's analysis of the density", "program": "our DFT code", "known_error": "In our tests on over 100 crystals, our DFT code's and VASP's mean charges of an element differed by 0.01 e in the median, and by about 0.3 e at most, in perchlorates, where our DFT code's match a calculation with all the electrons."}, "notes": ["Sites are numbered by element in the order of the structure's list, and are given only where an element's atoms differ by 0.05 e or more.", "A Bader charge is not an oxidation state: in a salt it's usually smaller, and in an alloy it also counts how the atoms share the space.", "Our own script averages the atoms' charges, and gives any maximum of the density on a bond between two like atoms of a non-metal or metalloid to those atoms.", "Electrons between the atoms, as in an electride, count as an atom's unless the density has a maximum there.", "The values leave out spin–orbit coupling."], "structure": {"cell": {"a": 11.558, "b": 3.559, "c": 6.947, "beta": 107.51}, "sites": [["Sc", "2a", 0, 0, 0], ["Sc", "4i", 0.3046, 0, 0.2013], ["Sb", "4i", 0.3854, 0, 0.6583], ["O", "4i", 0.1614, 0, 0.9207]], "relaxed_in": "r²SCAN", "starting_structure": "a calculated one from the Alexandria database"}, "values": {"mean_charges_e": {"Sc": 1.81, "Sb": -1.3, "O": -1.42}, "charges_of_unlike_sites_e": {"Sc1": 1.69, "Sc2": 1.87}, "mean_basin_volumes_Å3": {"Sc": 10.7, "Sb": 38.7, "O": 13.4}}, "ground_state": {"method": "r²SCAN", "program": "our DFT code", "energy_above_hull_meV_per_atom": 98, "magnetic_order": "none"}, "run_times": {"this_property": ["Our DFT code, r²SCAN single point with Bader charges (7 atoms, 800 k-points): 7 s on 16 vCPUs (AMD EPYC)."]}}